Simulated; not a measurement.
{"formula": "AcMgReO6", "space_group": "P312", "property": "relaxed structure and formation energy", "method": {"name": "r²SCAN", "program": "dft", "known_error": "On oxides and halides in our tests, it missed measured formation enthalpies by 0.07 eV per atom and volumes by 1% on average."}, "notes": ["A learned potential took the relaxation's first steps, and DFT finished it. No distortion of lower symmetry was looked for, except any that an order of spins or orbitals brings, so the crystal may be unstable against one.", "The values with spin–orbit coupling rest on a further run, with no atom moved. All the others leave it out.", "The hull is built from a list of measured and predicted phases of these elements, in the same method. Most of those were relaxed by a learned potential and then loosely by DFT, which in a few left the potential's cell as it was.", "In our tests the cohesive energies of 22 transition metals missed by 0.4 eV per atom on average, and a compound carries its elements' errors in proportion.", "The formation energy is relative to hcp Mg, fcc Ac, hcp Re and O₂ molecules.", "Our list of phases has no other structure of this formula, so none was compared.", "Actinium has no stable isotope, so this crystal is radioactive.", "The gap in r²SCAN is typically 20 to 30% too narrow, by our tests.", "With spin–orbit coupling a gap in r²SCAN is usually too narrow, so it needn't be nearer the real one than the gap without."], "values": {"formation_energy_eV_per_atom": -2.646, "energy_above_hull_meV_per_atom": 12, "cohesive_energy_eV_per_atom": 5.96, "band_gap_eV": 2.39, "gap_is_direct": false, "least_direct_gap_eV": 2.43, "density_g_per_cm3": 7.08, "volume_Å3_per_atom": 13.91, "magnetic_order": "none", "formation_energy_with_spin_orbit_eV_per_atom": -2.638, "band_gap_with_spin_orbit_eV": 2.23, "least_direct_gap_with_spin_orbit_eV": 2.29, "dimensions_of_bonding": 3, "is_polar": false, "nearest_neighbours_Å": {"Re–O": 1.87, "Mg–O": 2.05, "Ac–O": 2.52}, "neighbours": {"Mg": "6 O at 2.05 Å [MgO₆ octahedron, angles 75 to 97°]", "Ac": "6 O at 2.52 Å [AcO₆ octahedron, angles 86 to 98°]", "Re": "6 O at 1.87 Å [ReO₆ octahedron, angles 84 to 97°]", "O": "1 Re at 1.87 Å, 1 Mg at 2.05 Å and 1 Ac at 2.52 Å"}, "shortest_distances_of_other_pairs_Å": {"Mg–Re": 3.02}, "lowest_mixture_of_other_formulas": [{"formula": "AcRe3O12", "space_group": "P6_3/m", "share_of_atoms": 0.444, "formation_energy_eV_per_atom": -2.179, "structure_is_by_analogy": true}, {"formula": "Ac3ReO8", "space_group": "P2_1/c", "share_of_atoms": 0.333, "formation_energy_eV_per_atom": -3.088, "structure_is_by_analogy": true}, {"formula": "MgO", "space_group": "Fm-3m", "share_of_atoms": 0.222, "formation_energy_eV_per_atom": -2.973, "structure_is_from": "the Materials Project"}], "energy_above_that_mixture_meV_per_atom": 12}, "structure": {"cell": {"a": 5.236, "c": 5.273}, "sites": [["Mg", "1a", 0, 0, 0], ["Ac", "1d", "1/3", "2/3", 0.5], ["Re", "1e", "2/3", "1/3", 0], ["O", "6l", 0.3588, 0.0583, 0.7954]], "relaxed_in": "r²SCAN", "before_relaxation": {"source": "a calculated one from the Alexandria database", "space_group": "P312", "cell": {"a": 5.295, "c": 5.298}, "sites": [["Mg", "1a", 0, 0, 0], ["Ac", "1d", "1/3", "2/3", 0.5], ["Re", "1e", "2/3", "1/3", 0], ["O", "6l", 0.3585, 0.0549, 0.7942]]}}, "notes_on_the_results": {"notes": ["Through its 6 O, Mg shares edges with 3 Re, and corners with 6 Ac. Through its 6 O, Ac shares corners with 6 Mg and 6 Re. Through its 6 O, Re shares edges with 3 Mg, and corners with 6 Ac.", "No moments survive from a start with parallel spins.", "The band gap is indirect, from a point near k = (0.25, −0.12, 0.08) to Γ. The least direct gap lies at Γ. Here k is in the reciprocal axes of the conventional cell."]}, "run_times": {"relaxation_and_ground_state": ["The learned potential PET-MAD, first guess at the structure, which DFT may not use (9 atoms): 19 s on 4 vCPUs (Intel Xeon).", "r²SCAN single point, 3 runs (9 atoms): from 12 s (4×4×4 k-mesh) to 30 s (81 k-points, spin-polarised) on 4 vCPUs (Intel Xeon), summing to 57 s.", "r²SCAN relaxation (9 atoms, 81 k-points, 6 steps): 67 s on 4 vCPUs (Intel Xeon).", "r²SCAN single point with band energies, 2 runs (9 atoms, 81 k-points): 15 s (bands at 15 k-points) and 17 s (bands at 66 k-points) on 4 vCPUs (Intel Xeon).", "r²SCAN+SOC single point with band energies (9 atoms, 4×4×4 k-mesh, bands at 11 k-points): 67 s on 4 vCPUs (Intel Xeon).", "r²SCAN+SOC single point with band energies (9 atoms, 4×4×4 k-mesh, with a search for the band edges over many further k-points): 41 s on 16 vCPUs (Intel Xeon).", "Together these used 27 vCPU-minutes."]}}